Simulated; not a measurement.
{"formula": "Ag3Au4Ga4", "space_group": "P-1", "property": "relaxed structure and formation energy", "method": {"name": "r²SCAN", "program": "dft", "known_error": "On alloys and other crystals with few anions or none in our tests, it missed measured formation enthalpies by 0.05 eV per atom and volumes by 1.5% on average. Its competing phases and elements may have used any of our builds. Put on one zero, their energies agreed within 0.13 meV per atom in nine of ten, but about one magnetic run in fifty ended in another state."}, "notes": ["The values with spin–orbit coupling rest on a further run, with no atom moved. All the others leave it out.", "The hull is built from a list of measured and predicted phases of these elements, in the same method. Most of those were relaxed by a learned potential and then loosely by DFT, which in a few left the potential's cell as it was.", "In our tests the cohesive energies of 22 transition metals missed by 0.4 eV per atom on average, and a compound carries its elements' errors in proportion.", "The states at the Fermi level are averaged over about 0.1 eV.", "A label such as Ag1 counts that element's sites, in the structure's order.", "The crystal's structure is within 0.1 Å of space group Immm.", "The formation energy is relative to fcc Ag, fcc Au and α-Ga.", "Our list of phases has no other structure of this formula, so none was compared."], "structure": {"cell": {"a": 2.998, "b": 4.554, "c": 14.209, "alpha": 99.04, "beta": 96.26, "gamma": 90.21}, "sites": [["Ag", "1a", 0, 0, 0], ["Ag", "2i", 0.1407, 0.6418, 0.2805], ["Au", "2i", 0.3164, 0.8142, 0.6308], ["Au", "2i", 0.4508, 0.4509, 0.9006], ["Ga", "2i", 0.269, 0.2678, 0.5362], ["Ga", "2i", 0.4058, 0.9093, 0.8167]], "relaxed_in": "r²SCAN", "before_relaxation": {"source": "a calculated one from the Alexandria database", "space_group": "P-1", "cell": {"a": 2.986, "b": 4.636, "c": 14.458, "alpha": 98.89, "beta": 95.91, "gamma": 90.42}, "sites": [["Ag", "1a", 0, 0, 0], ["Ag", "2i", 0.1381, 0.6426, 0.2802], ["Au", "2i", 0.3147, 0.8144, 0.6318], ["Au", "2i", 0.4566, 0.4518, 0.9013], ["Ga", "2i", 0.2703, 0.2682, 0.5364], ["Ga", "2i", 0.4064, 0.9103, 0.8169]]}}, "values": {"formation_energy_eV_per_atom": -0.084, "energy_above_hull_meV_per_atom": 79, "cohesive_energy_eV_per_atom": 3.14, "band_gap_eV": 0.0, "states_at_fermi_level_per_eV_per_atom": 0.29, "unenhanced_sommerfeld_coefficient_mJ_per_K2_per_mol_of_atoms": 0.68, "density_g_per_cm3": 12.13, "volume_Å3_per_atom": 17.3, "magnetic_order": "none", "formation_energy_with_spin_orbit_eV_per_atom": -0.09, "band_gap_with_spin_orbit_eV": 0.0, "states_at_fermi_level_with_spin_orbit_per_eV_per_atom": 0.29, "dimensions_of_bonding": 3, "is_polar": false, "nearest_neighbours_Å": {"Au–Ga": 2.56, "Ag–Au": 2.93, "Ag–Ga": 2.96}, "neighbours": {"Ag1": "4 Ga at 2.96 Å, 2 Ag at 3.00 Å and 8 Au (2 at 3.05, 4 at 3.06 and 2 at 3.07 Å)", "Ag2": "6 Au at 2.93 to 3.00 Å, 6 Ga at 2.96 to 3.07 Å and 2 Ag at 3.00 Å", "Au1": "5 Ga (1 at 2.59, 2 at 2.63 and 2 at 2.77 Å), 4 Ag (3 at 2.99 and 1 at 3.00 Å) and 2 Au at 3.00 Å", "Au2": "2 Ga at 2.56 Å, 3 Au (1 at 2.77 and 2 at 3.00 Å) and 6 Ag at 2.93 to 3.07 Å", "Ga1": "4 Au (2 at 2.63 and 2 at 2.77 Å), 6 Ga (2 at 2.90, 2 at 2.91 and 2 at 3.00 Å) and 2 Ag at 2.96 and 2.97 Å [anticuboctahedron]", "Ga2": "3 Au (2 at 2.56 and 1 at 2.59 Å), 6 Ag at 2.96 to 3.07 Å and 2 Ga at 3.00 Å"}, "lowest_mixture_of_other_formulas": [{"formula": "Ag3Au", "space_group": "Pm-3m", "share_of_atoms": 0.364, "formation_energy_eV_per_atom": -0.059, "structure_is_from": "the Materials Project"}, {"formula": "AuGa", "space_group": "Pnma", "share_of_atoms": 0.364, "formation_energy_eV_per_atom": -0.219, "structure_is_from": "the Materials Project"}, {"formula": "AuGa2", "space_group": "Fm-3m", "share_of_atoms": 0.273, "formation_energy_eV_per_atom": -0.225, "structure_is_from": "the Materials Project"}], "energy_above_that_mixture_meV_per_atom": 79}, "notes_on_the_results": {"notes": ["DFT reaches this structure both by itself and after a learned potential has taken the relaxation's first steps. No distortion of lower symmetry was looked for, except any that an order of spins or orbitals brings, so the crystal may be unstable against one.", "No lower state came from starting with parallel spins."]}, "run_times": {"relaxation_and_ground_state": ["The learned potential PET-MAD, first guess at the structure, which DFT may not use (11 atoms): 29 s on 4 vCPUs (AMD EPYC).", "r²SCAN single point, 2 runs (11 atoms, 60 k-points, spin-polarised): 26 to 44 s each on 4 vCPUs (Intel Xeon).", "r²SCAN single point, 3 runs (11 atoms, 192 k-points, light settings): from 9 s (spin-polarised) to 12 s on 16 vCPUs, summing to 33 s.", "r²SCAN relaxation, 3 runs (11 atoms): from 13 s (84 k-points, 5 steps) to 33 s (486 k-points, 5 steps) on 16 vCPUs, summing to 65 s.", "r²SCAN single point with band energies (11 atoms, 280 k-points, bands at 580 k-points): 74 s on 16 vCPUs (Intel Xeon).", "r²SCAN single point with density of states (11 atoms, 100 k-points, 800-point k-mesh for the density of states): 38 s on 16 vCPUs (Intel Xeon).", "r²SCAN+SOC single point with density of states (11 atoms, 100 k-points, 800-point k-mesh for the density of states): 1.7 min on 16 vCPUs (Intel Xeon).", "Together these used 89 vCPU-minutes."]}}